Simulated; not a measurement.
{"property": "energy of a planar fault", "host": "Ir", "host_structure": "fcc", "fault": "coherent twin boundary on (1 1 1)", "condition": "−2% of biaxial strain", "series": ["The coherent twin boundary on (1 1 1) in fcc Ir, by biaxial strain"], "definition": "The energy is the excess over the perfect crystal, for each unit of the fault's area. The strain lies in the fault's plane, and the crystal is free along the normal.", "method": "r²SCAN, with plane waves and PAW, in a periodic cell of 16 atoms with no vacuum, and two boundaries in its 36 Å. The stacking defines the structure, so none was searched for. The atoms and the cell relaxed along the normal, keeping the threefold symmetry. The plane waves faded out smoothly about a cutoff of 570 eV, with Gaussian smearing of 0.2 eV, and energies are taken to zero width. It was relaxed on 23×23×2 k-points, and its energy is on 42×42×3. The DFT code's search for lower electronic states ran on each final structure, on the coarser mesh, and included magnetic ones. PBEsol, RPBE and LDA repeated it as single points on r²SCAN's structures, at 330, 330 and 330 eV. The structures were scaled by 0.996 for PBEsol, 1.011 for RPBE and 0.991 for LDA, which brings the pure host to that functional's own volume. There is no spin–orbit coupling, and no vibration or temperature. Neighbours are listed out to 3.32 Å, or to 1.22 times the nearest one's distance if that is more.", "known_errors": "Against measured intrinsic faults in eight fcc metals, three of them from compilations, the median error was 7% (11 mJ/m²) in r²SCAN, 9% in PBEsol and 21% in RPBE. Other stackings weren't checked, nor any hcp metal but Co. Cells half as long again moved 14 faults' energies by 1.2 mJ/m² (0.5%) on average, and at most by 9 (2.5%). A metal's expansion is an estimate, corrected by the finer mesh's stress and a guessed stiffness, and can differ by 0.05 Å from its relaxed structure's. The effect of strain or of carriers hasn't been checked against measurements.", "fault_energy_mJ_per_m2": {"r2SCAN": 210, "PBEsol": 189, "RPBE": 174, "LDA": 195}, "agreement": "The methods agree on the sign. They span 36, or 19% of their mean size.", "at_the_fault_r2SCAN": {"energy_for_each_cell_of_the_plane_meV": 80.6, "area_of_that_cell_ang2": 6.15, "on_the_coarser_mesh_mJ_per_m2": 229, "expansion_along_the_normal_ang": 0.01, "layers_by_cubic_or_hexagonal_stacking": "cccchccccccchccc", "nearest_inequivalent_atoms": [{"element": "Ir", "height_ang": -4.49, "stacking": "cubic", "neighbours_ang": "6 Ir at 2.665, 3 Ir at 2.711, 3 Ir at 2.722", "bader_charge_e": 0.0}, {"element": "Ir", "height_ang": -2.26, "stacking": "cubic", "neighbours_ang": "6 Ir at 2.665, 3 Ir at 2.711, 3 Ir at 2.733", "bader_charge_e": 0.01}, {"element": "Ir", "height_ang": 0.0, "stacking": "hexagonal", "neighbours_ang": "6 Ir at 2.665, 6 Ir at 2.733", "bader_charge_e": -0.02}]}, "perfect_crystal_r2SCAN": {"space_group": "Fm-3m (225)", "unstrained_cell_to_which_the_indices_refer": {"a_ang": 3.845, "b_ang": 3.845, "c_ang": 3.845, "alpha": 90.0, "beta": 90.0, "gamma": 90.0}, "bulk_modulus_at_fixed_shape_and_sites_GPa": 377, "stress_xx_yy_zz_GPa_tension_positive": [-19.1, -19.1, 0.0], "atoms": [{"element": "Ir", "neighbours_ang": "6 Ir at 2.665, 6 Ir at 2.720", "bader_charge_e": 0.0}]}, "structure_r2SCAN": {"space_group": "P6_3/mmc (194)", "cell_ang": [[2.665, 0.0, 0.0], [1.332, 2.308, 0.0], [0.0, 0.0, 35.926]], "atoms_ang": ["Ir 0.000 0.000 -0.014", "Ir 2.665 1.538 2.230", "Ir 1.332 0.769 4.476", "Ir 0.000 0.000 6.708", "Ir 2.665 1.538 8.967", "Ir 0.000 0.000 11.226", "Ir 1.332 0.769 13.459", "Ir 2.665 1.538 15.705", "Ir 0.000 0.000 17.949", "Ir 1.332 0.769 20.193", "Ir 2.665 1.538 22.439", "Ir 0.000 0.000 24.671", "Ir 1.332 0.769 26.930", "Ir 0.000 0.000 29.189", "Ir 2.665 1.538 31.422", "Ir 1.332 0.769 33.668"]}, "run_times": ["r²SCAN relaxation of the perfect crystal, in the DFT code (1 atoms): 14 s on 8 vCPUs (AMD EPYC).", "r²SCAN relaxation of a fault, with single points of it and of the perfect crystal, in the DFT code, in which at least one calculation stopped for want of memory (16 atoms): 1,033 s on 16 vCPUs (AMD EPYC).", "PBEsol search for the perfect crystal's volume, in the DFT code (1 atoms): 5 s on 8 vCPUs (AMD EPYC).", "PBEsol single points on r²SCAN's structures, in the DFT code (16 atoms): 118 s on 16 vCPUs (AMD EPYC).", "RPBE search for the perfect crystal's volume, in the DFT code (1 atoms): 4 s on 8 vCPUs (AMD EPYC).", "RPBE single points on r²SCAN's structures, in the DFT code (16 atoms): 118 s on 16 vCPUs (AMD EPYC).", "LDA search for the perfect crystal's volume, in the DFT code (1 atoms): 4 s on 8 vCPUs (AMD EPYC).", "LDA single points on r²SCAN's structures, in the DFT code (16 atoms): 113 s on 16 vCPUs (AMD EPYC)."]}